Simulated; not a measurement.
{"formula": "Si", "space_group": "Cmcm", "property": "point defect", "of": {"defect": "P on Si's site", "site": ["Si", "8f", 0, 0.0287, 0.0906]}, "method": {"name": "HSE06 supercell at one k-point, with the atoms held where r²SCAN left them after a search in PBEsol, and corrected for its size", "program": "VASP 6.6.1, with our DFT code for the band gap and the permittivities, and pydefect 0.10.1 for the correction", "known_error": "Twenty donors' levels were 0.13 eV from measured ones on average, but the eight deeper than 0.1 eV were 0.3 off and the worst 1.2."}, "notes": ["Only the nearest neighbours are listed, so longer bonds may be left out.", "A shallow level's depth isn't the hybrid's own, since the model takes its mass and permittivity from the study in r²SCAN."], "caution": "Some of these results are doubtful; see the notes after them.", "values": {"host_band_gap_eV": 1.03, "stable_charges": [1, 0], "transition_levels": [{"charges": "+1/0", "above_valence_band_eV": 1.0, "below_conduction_band_eV": 0.03, "kind": "shallow donor"}]}, "measured": ["Measured on Si (Fd-3m): defect level above the valence band 1.056 eV (for P, donor).", "Measured on Si (diamond, Fd-3m): defect level below the conduction band 0.045 eV (for P, donor).", "Measured on Si (phase not stated): defect level below the conduction band 45.58 meV (for P, 10 K, donor, neutral, ground state 1s(A1), infrared absorption).", "Measured on Si (Fd-3m): defect level below the conduction band 0.044 eV (for P, shallow donor)."], "structure": {"cell": {"a": 3.83, "b": 10.719, "c": 12.685}, "sites": [["Si", "8f", 0, 0.0287, 0.0906], ["Si", "8f", 0, 0.2427, 0.0549], ["Si", "8f", 0, 0.4287, 0.1573]], "relaxed_in": "r²SCAN", "starting_structure": "a calculated one from the Materials Project"}, "ground_state": {"method": "r²SCAN", "program": "our DFT code", "energy_above_hull_meV_per_atom": 110, "magnetic_order": "none"}, "notes_on_the_results": {"notes": ["Charges from +1 to −1 were calculated, in a supercell of 60 atoms whose images lie 10.7 Å apart. There, at one mean-value k-point, away from Γ, VASP relaxed eleven defect structures with PBEsol, and then, with r²SCAN, the best at each charge that the defect held. A relaxation stops, often at its first step in the second functional, once it is predicted to gain under 4 meV more in the first or 8 meV in the second, and that gain is counted. One that runs out of steps may have up to 50 meV left. The size correction (after Kumagai and Oba) uses a static permittivity of 10.4 to 12.9 by axis. Of three sites it is on the one that is lowest at a charge of +1, by 0.05 and 0.14 eV in PBEsol. Its other charges were started only there, and on another site its levels may differ.", "VASP then ran HSE06 on three of the defect's structures and on the perfect cell, with the atoms held. Those are the states that were stable in r²SCAN or might become so, and the hybrid hasn't tested any other charge. The valence-band top is the perfect cell's highest level, moved by r²SCAN's step from its k-point to the true top, and the gap of 1.0 eV is HSE06's by our DFT code.", "As the Fermi level rises through the gap, the defect's charge goes from +1 to 0. (+1/0) is shallow: no deeper state of its electron was found, and a hydrogen-like model with a calculated band mass of 0.3 free-electron masses binds it by roughly 0.031 eV. No negative state was found to be stable in the gap (though the crossing (+1/−1) lies only 0.21 eV inside the conduction band).", "Counting from the valence-band top, the study from r²SCAN's energies, in the same gap, has (+1/0) shallow, about 0.031 eV from the conduction-band bottom by a hydrogen-like model.", "At a charge of +1, it has 4 Si at 2.33 Å, where Si had 4 Si at 2.34 to 2.38 Å.", "At a charge of −1 the extra electrons spread widely from each of the search's usual starting structures that settled in PBEsol, whose conduction band lies too low. So four distorted starting structures were relaxed again at a k-point where that band lies 0.45 eV higher. The lowest structure that kept those electrons localised wasn't the best at that charge back at the usual k-point. A DX centre isn't ruled out.", "The remaining notes are on the crystal's structure and ground state.", "Another structure of this formula, a measured one (COD 4104917) in space group Fd-3m, lies 110 meV per atom below the crystal.", "At its size, the gap in r²SCAN is typically 20 to 40% too narrow, by our tests, and can be under half the real one."]}, "run_times": {"this_property": ["Our DFT code, r²SCAN single point (12 atoms, 40 k-points): 6 s on 4 vCPUs (AMD EPYC).", "Our DFT code, HSE06 single point with band energies (12 atoms, 96 k-points, bands at 2 k-points): 2.2 min on 16 vCPUs (AMD EPYC).", "Our DFT code, r²SCAN single point with band energies (12 atoms, 96 k-points, bands at 4 k-points): 9 s on 4 vCPUs (AMD EPYC).", "Our DFT code, r²SCAN DFPT Γ-point phonons, permittivity and Born charges with their ground state (12 atoms, 180 k-points, 640-point k-mesh for the density and further k-points of its own for the field's response): 2.1 min on 16 vCPUs (AMD EPYC).", "pydefect, finite-size charge corrections, 14 runs: 2 s each on 4 vCPUs (Intel Xeon), summing to 28 s.", "Its runs, timed or not, include those on the perfect crystal, and the semilocal search for the defect's structures."]}}